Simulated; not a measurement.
{"formula": "BiI3", "space_group": "R-3", "property": "relaxed structure and ground state", "method": {"name": "r²SCAN", "program": "VASP 6.6.1", "in_general": "The crystal is relaxed with density functional theory in VASP, a plane-wave PAW code, using r²SCAN, a meta-GGA functional, with spin. DFT starts from a learned potential's guess (PET-MAD or PET-OMat) where that lies near the starting structure, and from the starting structure too where the guess goes far. A few collinear magnetic orders are tried wherever a moment survives, and the relaxation keeps the starting symmetry unless such an order lowers it. All this is at 0 K, for perfectly ordered crystals, without zero-point energy, spin–orbit coupling, a Hubbard U or long-range dispersion forces. VASP gives the energies, forces and stresses, and our own optimiser moves the atoms and the cell, with the stress corrected for the finite cutoff.", "caveats": ["Spin–orbit coupling, which is left out, may narrow this gap. In our tests on 266 insulators with bismuth, pooled over methods from PBE and r²SCAN to hybrids and G₀W₀, it took 0.45 eV off the gap in the median, and up to 1.7."]}, "structure": {"cell": {"a": 7.701, "c": 21.715}, "sites": [["Bi", "6c", 0, 0, 0.1667], ["I", "18f", 0.0129, 0.3349, 0.9166]], "relaxed_in": "r²SCAN", "starting_structure": "a measured one from the Crystallography Open Database", "before_relaxation": {"space_group": "R-3", "cell": {"a": 7.516, "c": 20.718}, "sites": [["Bi", "6c", 0, 0, 0.1667], ["I", "18f", 0.002, 0.3415, 0.9195]]}}, "values": {"volume_Å3_per_atom": 46.47, "density_g_per_cm3": 5.27, "formation_energy_eV_per_atom": -0.534, "cohesive_energy_eV_per_atom": 2.04, "band_gap_eV": 2.8, "least_direct_gap_eV": 2.84, "magnetic_order": "none"}, "measured": ["Measured at an unlisted temperature: a = 7.516 Å and c = 20.718 Å (Zeitschrift für Kristallographie 123, 67, 1966; COD 8104287). The relaxed volume is 10.0% larger. In the measured cell, the relaxed fractional coordinates put every atom within 0.13 Å of its measured place."], "notes_on_the_results": {"notes": ["Relaxed BiI₃: space group R-3, 8 atoms in the primitive cell, 46.47 Å³ per atom, 5.27 g/cm³", "Neighbours: Bi has 6 I (3 at 3.09 and 3 at 3.11 Å) [BiI₆ octahedron]. I has 2 Bi at 3.09 and 3.11 Å (92° apart).", "The strongest bonds, judged by their lengths, form layers, and the shortest contact between those is I–I at 4.42 Å.", "Formation energy: −0.534 eV per atom, from rhombohedral Bi (space group R-3m) and solid I₂ (space group Cmce).", "Magnetism: no moments survive from a start with parallel spins.", "Band gap (r²SCAN): 2.80 eV, indirect, from a point near k = (0.11, 0.11, 0.83) to the zone-boundary point k = (0, 0, 1.5). At their nearest, the two edges' k-points lie 0.26 Å⁻¹ apart. The least direct gap is 2.84 eV, at a point near k = (0, 0, 1.17). Spin–orbit coupling, which is left out, may narrow this gap. In our tests on 266 insulators with bismuth, pooled over methods from PBE and r²SCAN to hybrids and G₀W₀, it took 0.45 eV off the gap in the median, and up to 1.7. Here k is in the reciprocal axes of the conventional cell."]}, "run_times": {"this_calculation": ["VASP, r²SCAN single point (8 atoms, 16 k-points, spin-polarised, light settings): 87 s on 4 vCPUs (Intel Xeon).", "The learned potential PET-OMat, finite-difference Hessian to precondition DFT's relaxation, 2 runs (8 atoms): 9 to 12 s each on 4 vCPUs.", "VASP, r²SCAN relaxation (8 atoms, 16 k-points, 3 steps): 2.6 min on 4 vCPUs (Intel Xeon).", "VASP, r²SCAN relaxation (8 atoms, 4×4×4 k-mesh, 3 steps): 2.7 min on 16 vCPUs (AMD EPYC).", "VASP, r²SCAN single point with band energies (8 atoms, 3×3×3 k-mesh, bands at 88 k-points): 8.0 min on 4 vCPUs (Intel Xeon).", "Together these used 93 vCPU-minutes."]}}